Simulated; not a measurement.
{"formula": "C24H32Cl4N8O2Pt", "space_group": "P-1", "property": "refractive index and optical absorption", "method": {"name": "r²SCAN+rVV10 by independent particles, moved to HSE06's gap, without excitons, local fields, phonons or spin–orbit coupling", "program": "dft", "known_error": "In our tests on three crystals of molecules or rare-gas atoms the refractive index was 6 to 9% too high, partly because their relaxed cells are denser than the measured ones."}, "notes": ["If p, d or f levels of Pt form a band edge, spin–orbit coupling mixes them, which can brighten a weak or forbidden transition, though not one that parity forbids, and can shrink the spread between polarisations.", "If this gap lies between the filled and the empty d levels of Pt, excitations within that shell can absorb light far below it.", "The onsets rest on HSE06's gap, which is too narrow in such crystals, and leave out excitons, which lower a real edge and so take back much of that error, or reverse it. In our two tests, that gap lay 0.3 and 0.4 eV above the measured edge of absorption.", "Coordinates of k are in the reciprocal axes of the conventional cell."], "caution": "Some of these results are doubtful; see the notes after them.", "values": {"refractive_index_at_long_wavelengths": 1.79, "electronic_permittivity": 3.21, "refractive_index_at_589_nm": 1.86, "refractive_index_at_589_nm_by_polarisation": {"at 25° from a": 1.77, "at 32° from b": 1.82, "nearly perpendicular to the ab plane": 1.98}, "birefringence_at_long_wavelengths": 0.157, "birefringence_at_589_nm": 0.21, "abbe_number": 14, "onset_of_direct_absorption_at_1_per_μm_eV": 2.86, "onset_above_band_gap_eV": 0.0, "onset_of_direct_absorption_at_10_per_μm_eV": 4.06, "direct_absorption_at_589_nm_per_μm": 0, "efficiency_of_an_ideal_solar_cell_0.5_μm_thick_by_direct_absorption_percent": 2.4}, "structure": {"cell": {"a": 9.23, "b": 9.473, "c": 10.091, "alpha": 66.12, "beta": 67.99, "gamma": 82.48}, "sites": [["N", "2i", 0.155, 0.9501, 0.8223], ["N", "2i", 0.3025, 0.9574, 0.548], ["N", "2i", 0.435, 0.1656, 0.0209], ["N", "2i", 0.4471, 0.0569, 0.15], ["H", "2i", -0.0111, 0.5324, 0.3565], ["H", "2i", 0.0535, 0.0769, 0.3508], ["H", "2i", 0.1208, 0.7096, 0.6122], ["H", "2i", 0.1163, 0.548, 0.8981], ["H", "2i", 0.1642, 0.0341, 0.7167], ["H", "2i", 0.1587, 0.6918, 0.0494], ["H", "2i", 0.2119, 0.443, 0.0292], ["H", "2i", 0.2727, 0.5589, 0.2904], ["H", "2i", 0.3201, 0.5249, 0.8275], ["H", "2i", 0.3599, 0.6899, 0.9532], ["H", "2i", 0.3348, 0.2264, 0.0302], ["H", "2i", 0.4132, 0.707, 0.4464], ["H", "2i", 0.447, 0.3442, 0.2561], ["H", "2i", 0.4363, 0.1659, 0.7126], ["H", "2i", 0.4715, 0.1276, 0.9331], ["H", "2i", 0.4444, 0.2188, 0.52], ["Pt", "1a", 0, 0, 0], ["C", "2i", 0.0037, 0.3027, 0.3587], ["C", "2i", 0.0647, 0.4379, 0.3423], ["C", "2i", 0.1012, 0.1823, 0.3381], ["C", "2i", 0.2231, 0.5428, 0.9221], ["C", "2i", 0.2245, 0.4528, 0.3051], ["C", "2i", 0.2356, 0.8312, 0.813], ["C", "2i", 0.2461, 0.6879, 0.9432], ["C", "2i", 0.2617, 0.1965, 0.3013], ["C", "2i", 0.3225, 0.333, 0.2842], ["C", "2i", 0.3678, 0.0675, 0.2825], ["C", "2i", 0.3848, 0.9426, 0.4187], ["C", "2i", 0.4862, 0.8089, 0.4063], ["O", "2i", 0.3218, 0.8255, 0.6747], ["Cl", "2i", 0.1365, 0.234, 0.8909], ["Cl", "2i", 0.1434, 0.8941, 0.1646]], "relaxed_in": "r²SCAN+rVV10", "starting_structure": "a measured one from the Crystallography Open Database"}, "ground_state": {"method": "r²SCAN+rVV10", "program": "dft", "energy_above_hull_meV_per_atom": 295, "magnetic_order": "none"}, "notes_on_the_results": {"notes": ["Every transition is moved up by 0.89 eV, which makes the least direct gap 2.86 eV, as in HSE06. That is also its band gap.", "The transition across r²SCAN+rVV10's least direct gap, at the zone-boundary point k = (0.5, 0.5, 0.5), is weak: its Kane energy 2|p|²/m is 0.05 eV, as a mean over polarisations. The first transition at that point whose mean Kane energy is 1 eV or more lies 1.26 eV higher.", "Some polarisation reaches 1 per μm at 2.86 eV, but from 3.14 to 3.60 eV none does, and only at 3.82 eV do they all. The first polarisation lies at 29° from a and the last at 34° from b, 76° apart. In between, the strongest absorption falls back to 0.00 per μm, at 3.27 eV.", "Up to 10 eV, the mean ε₂, smoothed by 0.1 eV, has peaks of 7.1 at 4.2 eV, 5.4 at 6.3 eV, 1.1 at 7.5 eV and 0.93 at 8.1 eV.", "Sunlight (AM1.5G) offers 2.7 mA/cm² above the band gap of 2.86 eV, of which a film 500 nm thick on a mirror, with no reflection at its front, absorbs 1.0. With only the radiative loss of a perfect absorber with that gap, a film's efficiency would be 2.4%.", "Spin–orbit coupling, which is left out, widens the least direct gap by 0.05 eV, and may move the onsets by as much.", "A weaker band lies below the main absorption, and the onset at 1 per μm may be either's.", "The remaining notes are on the crystal's structure and ground state.", "In our tests on crystals of molecules, so narrow a gap in r²SCAN+rVV10 was typically 25 to 40% narrower than HSE06's."]}, "run_times": {"this_property": ["HSE06 single point with band energies (71 atoms, 12 k-points, bands at 5 k-points): 85 s on 32 vCPUs (Intel Xeon).", "r²SCAN+rVV10 single point with independent-particle optics (71 atoms, 3×3×3 k-mesh, 295 bands, k·p interpolation between the k-points): 37 s on 16 vCPUs (AMD EPYC).", "r²SCAN+rVV10 single point with independent-particle optics (71 atoms, 3×3×3 k-mesh, 1 k-point for the optics, 98 empty bands): 55 s on 16 vCPUs (AMD EPYC).", "Together these used 70 vCPU-minutes."]}}